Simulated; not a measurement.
{"material": "amorphous TiO₂ on monolayer MoS₂", "family": "amorphous insulators on monolayer channels", "design": {"channel": "MoS2", "host": "Ti", "guest": null, "share": 0.2, "nitrogen": 0}, "what": "one periodic stack of amorphous TiO₂ and monolayer MoS₂, with two interfaces", "formula": "Mo12Ti38H8O80S24", "method": "A stack is periodic, with one perfect trigonal prismatic sheet of 12 formula units between the two faces of a film of the insulator. The film was melted and quenched alone by the learned potential PET-MAD, with every mass set to 25 u, and four hydrogens on each face, which extra anions balance (two H₂O in an oxide). Restraints kept it within 21 Å, the anions apart, and each hydrogen on an anion near its face. That potential, with D3's dispersion, laid the sheet on the film and set the stack's height. Then r²SCAN+rVV10 relaxed its atoms for up to about eight steps at Γ, and r²SCAN at one other k-point lined up the sheet and the film's middle by the potentials at their atoms. The insulator's edges are medians over 6 cells of the glass alone, which PET-MAD quenched and r²SCAN relaxed. They are from PBE0 with 1/ε∞ of exact exchange, in one snapshot of PET-MAD's zero-point and 300 K vibrations. The sheet is cut from the 2H crystal, as r²SCAN+rVV10 relaxes that. Its edges are the free sheet's in HSE06, each moved as spin–orbit coupling moves r²SCAN's. The code is our DFT code, but for the crystal, the spin–orbit shifts and the glass's ε∞, which are VASP's.", "check_against_measurements": {"summary": "This method failed its check, against 20 barriers for holes by photoemission on MoS₂ and WS₂ of one or more layers. A change of insulator was 1.31 eV off (root mean square), where 0.5 was allowed and predicting no change gives 1.28. The values were 1.0 eV off, and the worst, one each of TiO₂ and ZnO, 2.5 eV. Three changes of channel on silica were 0.95 eV off, against 0.57. Six conduction edges by internal photoemission were from 0.4 eV too low to 1.4 eV too high. These figures are from before hydrogen was tethered to the anions in the melt. The channel's gap, which the barrier for electrons subtracts, is unchecked, as are the density, the permittivity and the bonds.", "properties": {}}, "caveats": ["The barriers rest on the dipoles of the film's faces, which the potential and the assumed amount of hydrogen set, and the standard errors leave that out. The potential feels no long-range field, and nothing keeps a film unpolarised. So a stack's barriers are for the film's middle, between faces whose own can differ by 2 eV. An insulator that is grown on a sheet may meet it quite differently, and its screening of the sheet's gap isn't included.", "A stack has a gap if r²SCAN gives it over 0.3 eV at its one k-point. The others are averaged in, and the mean is unsound if they are the majority.", "By our own rule, a cell is partly crystallised if its cations' strongest Bragg peak is over half a perfect crystal's. Glassy ones have 0.15 to 0.4 of it, and some lie between.", "The hybrid's gaps of these glasses can miss those of real films by about 2 eV either way. Silica's is 9.9 eV against a measured 8.9 (Afanas'ev and Stesmans, 2000).", "The quick quench leaves defects in some films, such as molecules of water, or silicon with under four anions."], "against_photoemission": "In this design's mean, the barrier for holes is within 0.1 eV of one group's measured value. In this design's estimate for four sheets, against channels of more than one layer, the barrier for holes is 2.46 eV above one group's measured value. Those two groups' measurements conflict by about 2.5 eV, once the calculated change with thickness is allowed for.", "this_stack": {"electron_barrier_ev": 1.014, "hole_barrier_ev": 1.558, "r2scan_gap_at_one_k_point_ev": 2.156}, "mean_of_all_stacks": {"electron_barrier_ev": 0.47, "hole_barrier_ev": 2.103, "percent_with_a_gap": 100.0}, "partly_crystallised": false, "strongest_bragg_peak_of_the_cations": 0.251, "closest_pair_across_without_hydrogen": {"atoms": "S–O", "angstrom": 3.32}, "hydrogens_on_no_anion": 0, "oxygens_with_two_or_more_hydrogens": 1, "quench_ps": 15.0, "structure_from_learned_potential": {"lattice_angstrom": [[11.0, 0.0, 0.0], [-5.5, 9.526, 0.0], [0.0, 0.0, 26.154]], "sites_fractional": [["Mo", 0.1764, 0.679, 0.0614], ["S", 0.8442, 0.3457, 0.0022], ["S", 0.8447, 0.3465, 0.1212], ["Mo", 0.3431, 0.0111, 0.0613], ["S", 0.0099, 0.6785, 0.002], ["S", 0.01, 0.6788, 0.1208], ["Mo", 0.177, 0.1787, 0.0614], ["S", 0.8435, 0.8452, 0.0022], ["S", 0.8434, 0.8446, 0.1209], ["Mo", 0.3441, 0.512, 0.0613], ["S", 0.0109, 0.179, 0.0023], ["S", 0.0115, 0.1797, 0.1211], ["Mo", 0.5101, 0.8449, 0.0616], ["S", 0.1765, 0.5123, 0.0025], ["S", 0.1774, 0.5128, 0.1208], ["Mo", 0.5102, 0.3451, 0.0613], ["S", 0.1763, 0.0116, 0.0019], ["S", 0.1764, 0.0116, 0.1207], ["Mo", 0.6769, 0.6785, 0.0614], ["S", 0.3438, 0.345, 0.0019], ["S", 0.3439, 0.3453, 0.1207], ["Mo", 0.8457, 0.0123, 0.0619], ["S", 0.5108, 0.679, 0.0019], ["S", 0.5105, 0.6789, 0.121], ["Mo", 0.6782, 0.1799, 0.0619], ["S", 0.3435, 0.8448, 0.0019], ["S", 0.3431, 0.8452, 0.1207], ["Mo", 0.8439, 0.5121, 0.0614], ["S", 0.5109, 0.1785, 0.0021], ["S", 0.5098, 0.1785, 0.1208], ["Mo", 0.0096, 0.8445, 0.0614], ["S", 0.677, 0.5119, 0.002], ["S", 0.6767, 0.5119, 0.1207], ["Mo", 0.0104, 0.3452, 0.0616], ["S", 0.6798, 0.0136, 0.0036], ["S", 0.6781, 0.0126, 0.1207], ["O", 0.1022, 0.8538, 0.4789], ["O", 0.7023, 0.3802, 0.5456], ["O", 0.3759, 0.6719, 0.5426], ["O", 0.9548, 0.4405, 0.6584], ["O", 0.9281, 0.3309, 0.2766], ["Ti", 0.8136, 0.2655, 0.6823], ["Ti", 0.6209, 0.0929, 0.3665], ["Ti", 0.8161, 0.9845, 0.4078], ["O", 0.8212, 0.0621, 0.4673], ["O", 0.9553, 0.0328, 0.7433], ["O", 0.4451, 0.1737, 0.5268], ["Ti", 0.4913, 0.0855, 0.7436], ["O", 0.7543, 0.2869, 0.3606], ["O", 0.1823, 0.1391, 0.5138], ["O", 0.3845, 0.1757, 0.6315], ["Ti", 0.3518, 0.4851, 0.6409], ["O", 0.2333, 0.411, 0.4891], ["O", 0.5361, 0.7092, 0.8227], ["Ti", 0.3104, 0.2913, 0.7507], ["O", 0.8142, 0.1043, 0.3563], ["O", 0.2787, 0.5019, 0.8874], ["O", 0.6542, 0.2635, 0.6538], ["O", 0.7638, 0.7988, 0.4077], ["Ti", 0.0515, 0.389, 0.472], ["O", 0.1602, 0.8625, 0.7893], ["O", 0.1547, 0.0278, 0.6881], ["O", 0.2096, 0.1312, 0.7851], ["O", 0.0321, 0.6083, 0.847], ["Ti", 0.4129, 0.5547, 0.5072], ["O", 0.0156, 0.0369, 0.4083], ["O", 0.3618, 0.9045, 0.5152], ["O", 0.6023, 0.9201, 0.4019], ["O", 0.8685, 0.1379, 0.6692], ["O", 0.4809, 0.017, 0.8056], ["Ti", 0.7785, 0.0186, 0.7417], ["Ti", 0.1591, 0.7017, 0.797], ["O", 0.2613, 0.6593, 0.335], ["O", 0.0002, 0.2692, 0.5299], ["O", 0.2091, 0.5248, 0.6556], ["Ti", 0.7562, 0.0137, 0.5326], ["Ti", 0.689, 0.2632, 0.492], ["Ti", 0.9434, 0.8501, 0.5853], ["O", 0.8566, 0.3473, 0.4632], ["Ti", 0.2974, 0.9846, 0.639], ["O", 0.1931, 0.5206, 0.7789], ["O", 0.3565, 0.9583, 0.7019], ["O", 0.5837, 0.5657, 0.524], ["O", 0.6657, 0.112, 0.7268], ["O", 0.6213, 0.3534, 0.4412], ["Ti", 0.0926, 0.4384, 0.7199], ["O", 0.1561, 0.9422, 0.5804], ["O", 0.9801, 0.4957, 0.3676], ["O", 0.3477, 0.3131, 0.3935], ["O", 0.3736, 0.4262, 0.7977], ["O", 0.4213, 0.4143, 0.6913], ["O", 0.5229, 0.8798, 0.2183], ["O", 0.3358, 0.4252, 0.5743], ["O", 0.9069, 0.9325, 0.643], ["O", 0.8797, 0.9394, 0.5465], ["Ti", 0.1032, 0.609, 0.6179], ["Ti", 0.9246, 0.6369, 0.7023], ["O", 0.4663, 0.0235, 0.6034], ["O", 0.4719, 0.2456, 0.7388], ["O", 0.5139, 0.9543, 0.3188], ["O", 0.1562, 0.3007, 0.7154], ["Ti", 0.6983, 0.5482, 0.5644], ["Ti", 0.7888, 0.4588, 0.3978], ["O", 0.1164, 0.5834, 0.4568], ["O", 0.5383, 0.6901, 0.3391], ["Ti", 0.6101, 0.6359, 0.3907], ["O", 0.0999, 0.2712, 0.3234], ["Ti", 0.6803, 0.8074, 0.6421], ["Ti", 0.5303, 0.8927, 0.8329], ["Ti", 0.1486, 0.6568, 0.3856], ["O", 0.4992, 0.6565, 0.6408], ["Ti", 0.031, 0.1102, 0.6703], ["Ti", 0.4365, 0.8471, 0.571], ["O", 0.7538, 0.6989, 0.6131], ["O", 0.0546, 0.3084, 0.4116], ["O", 0.8835, 0.5982, 0.4464], ["O", 0.7344, 0.5009, 0.7091], ["Ti", 0.4477, 0.2249, 0.4107], ["Ti", 0.4467, 0.7871, 0.3525], ["O", 0.918, 0.3178, 0.7432], ["O", 0.546, 0.9213, 0.9002], ["O", 0.2796, 0.7821, 0.6145], ["O", 0.5658, 0.1038, 0.441], ["Ti", 0.0875, 0.9623, 0.7521], ["O", 0.6365, 0.9078, 0.5974], ["Ti", 0.3405, 0.5618, 0.8238], ["O", 0.7098, 0.9762, 0.8056], ["O", 0.5742, 0.4199, 0.6132], ["Ti", 0.5415, 0.2196, 0.5896], ["O", 0.3361, 0.7442, 0.8257], ["Ti", 0.1623, 0.2715, 0.5473], ["O", 0.0663, 0.617, 0.7336], ["Ti", 0.9416, 0.3082, 0.3441], ["O", 0.1908, 0.0654, 0.3489], ["O", 0.0573, 0.5749, 0.5535], ["O", 0.6946, 0.5316, 0.3672], ["O", 0.2966, 0.058, 0.4399], ["O", 0.1202, 0.2102, 0.6151], ["O", 0.0105, 0.7062, 0.6396], ["O", 0.3442, 0.7935, 0.4143], ["Ti", 0.1571, 0.2231, 0.377], ["Ti", 0.5725, 0.374, 0.6821], ["Ti", 0.1207, 0.9419, 0.4097], ["O", 0.678, 0.8556, 0.709], ["O", 0.4862, 0.1612, 0.3557], ["O", 0.4808, 0.6041, 0.4408], ["Ti", 0.4757, 0.9144, 0.4601], ["O", 0.1009, 0.7921, 0.3757], ["Ti", 0.2591, 0.0277, 0.517], ["O", 0.8908, 0.6826, 0.5432], ["O", 0.5839, 0.8813, 0.5051], ["O", 0.9327, 0.7771, 0.7355], ["Ti", 0.0121, 0.6647, 0.4957], ["O", 0.6958, 0.1447, 0.5419], ["H", 0.6108, 0.8829, 0.2238], ["H", 0.2763, 0.0816, 0.3322], ["H", 0.9975, 0.3256, 0.2558], ["H", 0.511, 0.9216, 0.2492], ["H", 0.6145, 0.7052, 0.8085], ["H", 0.6315, 0.9735, 0.9195], ["H", 0.9979, 0.5092, 0.8503], ["H", 0.2541, 0.5532, 0.9111]]}, "structure_after_r2scan": {"lattice_angstrom": [[11.0, 0.0, 0.0], [-5.5, 9.526, 0.0], [0.0, 0.0, 26.154]], "sites_fractional": [["Mo", 0.1929, 0.681, 0.0737], ["S", 0.8593, 0.3475, 0.0139], ["S", 0.8596, 0.3476, 0.1334], ["Mo", 0.3597, 0.0138, 0.0736], ["S", 0.0262, 0.6809, 0.014], ["S", 0.0263, 0.6807, 0.1335], ["Mo", 0.193, 0.1807, 0.0737], ["S", 0.86, 0.8475, 0.0141], ["S", 0.8592, 0.8469, 0.1335], ["Mo", 0.3597, 0.5139, 0.0734], ["S", 0.0263, 0.1803, 0.0141], ["S", 0.0264, 0.181, 0.1335], ["Mo", 0.5256, 0.8467, 0.0735], ["S", 0.1925, 0.5141, 0.0139], ["S", 0.1928, 0.5137, 0.1332], ["Mo", 0.5261, 0.3473, 0.0736], ["S", 0.1929, 0.0139, 0.014], ["S", 0.1932, 0.014, 0.1335], ["Mo", 0.6928, 0.6807, 0.0735], ["S", 0.3594, 0.347, 0.0138], ["S", 0.3597, 0.3476, 0.1333], ["Mo", 0.86, 0.014, 0.0738], ["S", 0.5261, 0.6806, 0.0136], ["S", 0.5262, 0.6803, 0.1331], ["Mo", 0.6929, 0.1811, 0.0737], ["S", 0.3592, 0.8472, 0.0138], ["S", 0.3597, 0.8474, 0.1334], ["Mo", 0.8596, 0.5142, 0.0737], ["S", 0.5262, 0.1806, 0.0139], ["S", 0.5261, 0.1807, 0.1334], ["Mo", 0.0263, 0.8473, 0.0738], ["S", 0.6929, 0.514, 0.0139], ["S", 0.6927, 0.5141, 0.1333], ["Mo", 0.0257, 0.347, 0.0736], ["S", 0.6933, 0.0142, 0.0144], ["S", 0.6926, 0.0138, 0.1333], ["O", 0.0987, 0.8584, 0.4744], ["O", 0.6992, 0.3775, 0.5435], ["O", 0.3728, 0.6701, 0.5409], ["O", 0.9544, 0.4371, 0.6522], ["O", 0.9344, 0.3436, 0.2738], ["Ti", 0.811, 0.2681, 0.6792], ["Ti", 0.6194, 0.1009, 0.3619], ["Ti", 0.8106, 0.9871, 0.4012], ["O", 0.8156, 0.0608, 0.4613], ["O", 0.9486, 0.0308, 0.7397], ["O", 0.4447, 0.1745, 0.5218], ["Ti", 0.4883, 0.0856, 0.7411], ["O", 0.7543, 0.2961, 0.357], ["O", 0.181, 0.1409, 0.5106], ["O", 0.3796, 0.1743, 0.6271], ["Ti", 0.3526, 0.4854, 0.6365], ["O", 0.23, 0.414, 0.4854], ["O", 0.5285, 0.707, 0.8246], ["Ti", 0.3043, 0.2917, 0.7474], ["O", 0.8126, 0.1132, 0.3514], ["O", 0.2619, 0.4933, 0.8836], ["O", 0.6481, 0.261, 0.6502], ["O", 0.762, 0.8019, 0.4035], ["Ti", 0.051, 0.3961, 0.4687], ["O", 0.1585, 0.8629, 0.7834], ["O", 0.1519, 0.0299, 0.6851], ["O", 0.2036, 0.1315, 0.7821], ["O", 0.0251, 0.6067, 0.8393], ["Ti", 0.4105, 0.5542, 0.5049], ["O", 0.0119, 0.042, 0.4024], ["O", 0.3601, 0.9035, 0.5083], ["O", 0.6007, 0.9229, 0.3929], ["O", 0.8644, 0.1383, 0.6675], ["O", 0.4758, 0.0155, 0.8029], ["Ti", 0.7714, 0.0162, 0.7384], ["Ti", 0.1574, 0.7017, 0.7914], ["O", 0.2531, 0.6656, 0.327], ["O", 0.997, 0.2717, 0.5251], ["O", 0.2103, 0.5257, 0.6511], ["Ti", 0.7505, 0.0084, 0.5267], ["Ti", 0.6874, 0.263, 0.4887], ["Ti", 0.9416, 0.8499, 0.5807], ["O", 0.8556, 0.3533, 0.4599], ["Ti", 0.2946, 0.9814, 0.6351], ["O", 0.1907, 0.5251, 0.7742], ["O", 0.3562, 0.9592, 0.6977], ["O", 0.5823, 0.5638, 0.5206], ["O", 0.6647, 0.1162, 0.7253], ["O", 0.6202, 0.3559, 0.4395], ["Ti", 0.0919, 0.4411, 0.7149], ["O", 0.1531, 0.9416, 0.5761], ["O", 0.9777, 0.502, 0.3647], ["O", 0.3453, 0.3217, 0.3926], ["O", 0.3684, 0.4286, 0.7937], ["O", 0.414, 0.4084, 0.6873], ["O", 0.4575, 0.771, 0.2541], ["O", 0.333, 0.4221, 0.5701], ["O", 0.9032, 0.9332, 0.6386], ["O", 0.877, 0.9381, 0.5414], ["Ti", 0.1007, 0.6078, 0.613], ["Ti", 0.9226, 0.6387, 0.6974], ["O", 0.463, 0.0239, 0.5984], ["O", 0.4685, 0.2451, 0.7358], ["O", 0.5122, 0.9759, 0.3132], ["O", 0.15, 0.3004, 0.7129], ["Ti", 0.6968, 0.547, 0.5615], ["Ti", 0.7842, 0.4625, 0.3948], ["O", 0.1169, 0.5915, 0.4521], ["O", 0.5316, 0.6888, 0.3364], ["Ti", 0.605, 0.6396, 0.3883], ["O", 0.1023, 0.2805, 0.3203], ["Ti", 0.6798, 0.8098, 0.6371], ["Ti", 0.5265, 0.8932, 0.8325], ["Ti", 0.1484, 0.6655, 0.3803], ["O", 0.5015, 0.6546, 0.6366], ["Ti", 0.0256, 0.1092, 0.6668], ["Ti", 0.4327, 0.8488, 0.5648], ["O", 0.754, 0.6998, 0.6095], ["O", 0.0497, 0.313, 0.4079], ["O", 0.8816, 0.6037, 0.4424], ["O", 0.7343, 0.4974, 0.7049], ["Ti", 0.444, 0.2324, 0.4094], ["Ti", 0.4421, 0.7923, 0.3375], ["O", 0.9155, 0.3272, 0.7393], ["O", 0.5454, 0.9267, 0.8994], ["O", 0.2756, 0.7838, 0.6092], ["O", 0.5666, 0.1042, 0.4365], ["Ti", 0.084, 0.9634, 0.7488], ["O", 0.6312, 0.9045, 0.5913], ["Ti", 0.3326, 0.5613, 0.8218], ["O", 0.7015, 0.9722, 0.8023], ["O", 0.5704, 0.422, 0.6104], ["Ti", 0.5354, 0.2191, 0.5858], ["O", 0.332, 0.7441, 0.8223], ["Ti", 0.1571, 0.2717, 0.5437], ["O", 0.0692, 0.6224, 0.7263], ["Ti", 0.9415, 0.3171, 0.3416], ["O", 0.1942, 0.075, 0.3458], ["O", 0.0556, 0.5735, 0.5482], ["O", 0.6866, 0.5332, 0.365], ["O", 0.2933, 0.0608, 0.4365], ["O", 0.1133, 0.2098, 0.6113], ["O", 0.0061, 0.703, 0.6338], ["O", 0.3439, 0.7988, 0.4046], ["Ti", 0.1558, 0.2297, 0.3738], ["Ti", 0.5694, 0.3724, 0.6789], ["Ti", 0.1164, 0.9469, 0.4054], ["O", 0.6713, 0.8574, 0.7038], ["O", 0.4857, 0.1753, 0.354], ["O", 0.4785, 0.6089, 0.4392], ["Ti", 0.4757, 0.9128, 0.4521], ["O", 0.096, 0.7977, 0.371], ["Ti", 0.2573, 0.0284, 0.5125], ["O", 0.889, 0.6826, 0.5393], ["O", 0.5785, 0.8758, 0.4983], ["O", 0.9283, 0.7782, 0.7296], ["Ti", 0.0112, 0.6686, 0.4911], ["O", 0.6941, 0.1406, 0.5367], ["H", 0.5421, 0.7704, 0.2444], ["H", 0.2849, 0.097, 0.3316], ["H", 0.0084, 0.3462, 0.2532], ["H", 0.4689, 0.8586, 0.2407], ["H", 0.6086, 0.6995, 0.8145], ["H", 0.6201, 0.9708, 0.9241], ["H", 0.9816, 0.5062, 0.842], ["H", 0.2312, 0.5282, 0.9116]]}, "definitions": "The barrier for holes is the channel's valence edge less the insulator's, and that for electrons is the insulator's conduction edge less the channel's. By our own rule, the glass's valence edge passes over one filled level for every 20 anions, which in oxides usually puts it 0.2 to 0.7 eV under the highest, and with nitrogen can put it further. Its conduction edge passes over up to as many empty levels that are spread over fewer than ten atoms.", "run_times": ["r²SCAN and HSE06 on the channel in our DFT code, 2 runs (3 to 12 atoms): 8 to 30 s each on 16 vCPUs (AMD EPYC, Intel Xeon).", "melt, quench and vibrations of the glass with PET-MAD, 6 runs (105 atoms): 1,273 to 3,228 s each on 4 vCPUs (AMD EPYC, Intel Xeon).", "r²SCAN relaxation of the glass in our DFT code, 6 runs (105 atoms): 143 to 1,404 s each on 16 vCPUs (AMD EPYC, Intel Xeon).", "levels of the glass in our DFT code, once with HSE06 and twice with dielectric-dependent PBE0, 6 runs (105 atoms): 282 to 732 s each on 16 vCPUs (AMD EPYC).", "melt and quench of the film with PET-MAD, 16 runs (126 atoms): 887 to 2,590 s each on 4 vCPUs (AMD EPYC, Intel Xeon).", "relaxation of the sheet on the film with PET-MAD and D3, 16 runs (162 atoms): 304 to 731 s each on 4 vCPUs (AMD EPYC, Intel Xeon).", "r²SCAN+rVV10 relaxation of the stack in our DFT code, 16 runs (162 atoms): 61 to 125 s each on 16 vCPUs (AMD EPYC, Intel Xeon)."]}